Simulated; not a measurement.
{"formula": "SnGe2O6", "space_group": "C2/c", "property": "refractive index and optical absorption", "method": {"name": "r²SCAN by independent particles, moved to HSE06's gap, without excitons, local fields, phonons or spin–orbit coupling", "program": "dft", "known_error": "In our tests on 54 crystals with direct gaps over 1.2 eV, it missed the refractive index measured below the gap by 3% on average, while Abbe numbers were about a quarter too high, and absorption near the edge was often only half the measured."}, "notes": ["The remaining notes are on the crystal's structure and ground state.", "The gap in r²SCAN is typically 20 to 30% too narrow, by our tests."], "structure": {"cell": {"a": 9.997, "b": 9.059, "c": 5.605, "beta": 109.52}, "sites": [["Sn", "4e", 0, 0.1014, 0.25], ["Ge", "8f", 0.1981, 0.4127, 0.2431], ["O", "8f", 0.1124, 0.0701, 0.6366], ["O", "8f", 0.1307, 0.4911, 0.4616], ["O", "8f", 0.1508, 0.2291, 0.2041]], "relaxed_in": "r²SCAN", "starting_structure": "a calculated one from the Alexandria database"}, "values": {"refractive_index_at_long_wavelengths": 1.76, "electronic_permittivity": 3.09, "refractive_index_at_589_nm": 1.78, "refractive_index_at_589_nm_by_polarisation": {"along b": 1.78, "nearly perpendicular to the ab plane": 1.78, "at 4° from a": 1.8}, "birefringence_at_long_wavelengths": 0.023, "birefringence_at_589_nm": 0.024, "abbe_number": 41, "onset_of_direct_absorption_at_1_per_μm_eV": 4.57, "onset_above_band_gap_eV": 0.35, "onset_of_direct_absorption_at_10_per_μm_eV": 5.47, "direct_absorption_at_589_nm_per_μm": 0, "efficiency_of_an_ideal_solar_cell_0.5_μm_thick_by_direct_absorption_percent": 0.0}, "ground_state": {"method": "r²SCAN", "program": "dft", "energy_above_hull_meV_per_atom": 78, "magnetic_order": "none"}, "notes_on_the_results": {"notes": ["Every transition is moved up by 1.17 eV, which makes the least direct gap 4.33 eV, as in HSE06. The band gap in HSE06 is 4.22 eV, and without phonons nothing is absorbed between the two.", "The transition across r²SCAN's least direct gap, at Γ, is forbidden or nearly so: its Kane energy 2|p|²/m is under 0.01 eV. The first transition at that point whose mean Kane energy is 1 eV or more lies 0.15 eV higher.", "Some polarisation reaches 1 per μm at 4.49 eV, and at 4.68 eV all of them do, a spread of 0.19 eV. The first polarisation lies at 42° from c and the last at 28° from c, 70° apart.", "The onsets share the error of HSE06's gap. In our tests on crystals other than halides to which it gave 4 to 6 eV, HSE06 missed 14 measured band gaps by 0.4 eV on average, nearly always too narrow, and 28 edges of absorption by as much, either way.", "The remaining notes are on the crystal's structure and ground state.", "The crystal's relaxation began in space group P2_1/c with 36 atoms in the primitive cell, and ended within 0.03 Å of the higher symmetry of space group C2/c."]}, "run_times": {"this_property": ["HSE06 single point with band energies (18 atoms, 24 k-points, bands at 3 k-points): 16 s on 16 vCPUs (AMD EPYC).", "r²SCAN single point with independent-particle optics (18 atoms, 75 k-points, 131 bands, k·p interpolation between the k-points): 57 s on 4 vCPUs (AMD EPYC).", "r²SCAN single point with independent-particle optics (18 atoms, 75 k-points, 1 k-point for the optics, 29 empty bands): 24 s on 4 vCPUs (AMD EPYC).", "Together these used 9.7 vCPU-minutes."]}}